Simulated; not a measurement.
{"formula": "Ca5Au10Cd2", "space_group": "Cmce", "property": "orbital make-up of the electronic states", "method": {"name": "r²SCAN, with Löwdin's projections of the states", "program": "our DFT code", "known_error": "In our tests on 61 crystals, our DFT code and VASP agreed within 0.05 eV on a centre and 1 point on a share nine times in ten, but another choice of orbitals often changes a share by 10 to 60% of itself, and typically moves a centre by 0.1 eV, or by 0.3 for an early metal's d and 0.7 for a metal's p."}, "notes": ["Our DFT code projects the states on free atoms' orbitals, made orthogonal by Löwdin's method, and our own script averages over energy, so counts and shares are approximate.", "A shell's centre is the mean energy of the middle 80% of its filled states, over all its element's atoms, and its marks are the means around their 10% and 90% points. Its count includes its share of the bonds, so a formally empty shell has one too.", "In our tests against measurement (in arXiv:1505.05245 and arXiv:2007.11150), r²SCAN put the d states of Zn and Cd 1.6 to 3.2 eV too high.", "Energies are from the Fermi level, and states are counted down to −12 eV, or −17 for Cd 4d. A shell may have gaps between its marks, so its centre is a mean and needn't be a level. Weight in a distant band can pull a mark far out, and the centre too.", "Densities of states are of both spins, and are converged to about 5%, except beside narrow peaks and in dips. Those at the Fermi level are averaged over about 0.1 eV, so beside a steep edge they take in its tail.", "The empty d shell of Ca is projected on for the shares, and not for the counts.", "The d shell of Ca is wide enough to take in part of the neighbours' states, so its weight at the Fermi level can be too high.", "These states are calculated without spin–orbit coupling, which would split Au 5d."], "caution": "Some of these results are doubtful; see the notes after them.", "structure": {"cell": {"a": 13.914, "b": 10.155, "c": 10.266}, "sites": [["Ca", "4a", 0, 0, 0], ["Ca", "8d", 0.3029, 0, 0], ["Ca", "8f", 0, 0.1925, 0.2998], ["Au", "8f", 0, 0.1023, 0.5959], ["Au", "16g", 0.1448, 0.0336, 0.7889], ["Au", "16g", 0.1453, 0.2118, 0.0116], ["Cd", "8e", 0.25, 0.2177, 0.25]], "relaxed_in": "r²SCAN", "starting_structure": "a calculated one from the Open Quantum Materials Database"}, "values": {"filled_shells": {"Au 5d": {"electrons_per_atom": 9.8, "centre_eV": -4.59, "lower_mark_eV": -5.7, "upper_mark_eV": -3.3}, "Cd 4d": {"electrons_per_atom": 10.0, "centre_eV": -9.21, "lower_mark_eV": -9.3, "upper_mark_eV": -8.9}}, "states_at_the_fermi_level_per_eV_per_atom": 0.23, "mean_states_per_eV_per_atom_in_ranges_from_the_fermi_level": {"−1.5 to 0 eV": 0.28, "−0.3 to 0 eV": 0.2, "0 to 0.3 eV": 0.35, "0 to 1.5 eV": 0.4}, "shares_at_the_fermi_level_percent": {"Ca 3d": 28, "Au 5d": 7, "the rest": 65}, "states_at_the_fermi_level_per_eV_per_atom_of_its_element": {"Ca 3d": 0.22, "Au 5d": 0.029, "Cd 4d": 0.003}}, "ground_state": {"method": "r²SCAN", "program": "our DFT code", "energy_above_hull_meV_per_atom": 0, "magnetic_order": "none"}, "notes_on_the_results": {"notes": ["Within 1.5 eV of the Fermi level the density of states, per eV and atom and averaged over about 0.1 eV, is highest (0.48) at the upper end of that range. Within 1.5 eV of the Fermi level it is lowest (0.19) at −0.10 eV.", "The rest of the states lies in shells that aren't named, such as most elements' outer s, or in no orbital, as between the atoms. At the Fermi level it is so large that the named shells are a poor description. Most metals' empty p shells aren't projected on, so their neighbours' counts and shares take in part of that weight."]}, "run_times": {"this_property": ["Our DFT code, r²SCAN single point with density of states, 2 runs (34 atoms, 100 k-points, 448-point k-mesh for the density of states): 1.9 to 5.6 min each on 16 vCPUs.", "Of these, the runs added for the analysis of the shells (methods run: r²SCAN) used 90 vCPU-minutes.", "Of these, the runs added for the analysis of the Fermi level (methods run: r²SCAN) used 30 vCPU-minutes.", "A calculation may also rest on runs that weren't added for it."]}}